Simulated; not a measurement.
{"formula": "CsNa2SbS4", "space_group": "I-42m", "property": "Mössbauer parameters", "of": {"nucleus": "121Sb"}, "method": {"name": "r²SCAN+rVV10", "program": "dft", "known_error": "In our tests its isomer shifts missed 16 measured ones by 0.5 mm/s on average, and its quadrupole couplings missed 83 measured ones of various elements, three of them Sb's, by 10% in the median."}, "notes": ["The parameters are for atoms at rest. Velocities are for the γ ray of 37.13 keV. The coupling is eQVzz, for the ground level's tabulated quadrupole moment Q of −543 mb (Stone, IAEA, INDC(NDS)-0833, 2021).", "The isomer shift is against InSb, from the density at the nucleus by a straight line that is fitted to the measured shifts of 16 sites. In our tests that line put InSb itself at +0.47 mm/s, and not at zero. How well it ranks similar crystals hasn't been tested.", "Spin–orbit coupling is left out, which can move the gradients at and beside Sb. In our tests it moved some heavy elements' by next to nothing, and Bi's in Bi₂Se₃ by over half.", "The remaining notes are on the crystal's structure and ground state.", "The gap in r²SCAN+rVV10 is typically 20 to 30% too narrow, by our tests."], "values": {"sites": {"Sb": {"isomer_shift_mm_per_s": 2.89, "quadrupole_coupling_mm_per_s": -0.06, "Vzz_1e21_V_per_m2": 0.148, "asymmetry": 0, "Vzz_axis": "along c"}}}, "structure": {"cell": {"a": 7.313, "c": 8.759}, "sites": [["Cs", "2a", 0, 0, 0], ["Na", "4d", 0, 0.5, 0.25], ["Sb", "2b", 0, 0, 0.5], ["S", "8i", 0.1873, 0.1873, 0.3497]], "relaxed_in": "r²SCAN+rVV10", "starting_structure": "a calculated one from the Alexandria database"}, "ground_state": {"method": "r²SCAN+rVV10", "program": "dft", "energy_above_hull_meV_per_atom": 3, "magnetic_order": "none"}, "notes_on_the_results": {"notes": ["By Löwdin's projections, Sb's valence shell holds 1.32 s and 2.46 p electrons, of which the p orbital along the axis of Vzz holds 0.83 electrons, and the two across it 0.82 each on average. These counts move charge from anions to cations, so they compare only between sites with like neighbours, and to about 0.03 electron. In our tests an imbalance of under 0.2 electron followed the gradient poorly. In a few test crystals an s electron was worth about −19 mm/s of shift, and a p electron +1."]}, "run_times": {"this_property": ["r²SCAN+rVV10 single point with electric field gradients (8 atoms, 192 k-points): 29 s on 4 vCPUs (Intel Xeon).", "r²SCAN+rVV10 single point (8 atoms, 192 k-points): 34 s on 4 vCPUs (Intel Xeon).", "Together these used 4.2 vCPU-minutes."]}}